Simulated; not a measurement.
{"formula": "Y5Ir2Sb", "space_group": "I4/mcm", "property": "orbital make-up of the electronic states", "method": {"name": "r²SCAN, with Löwdin's projections of the states", "program": "our DFT code", "known_error": "In our tests on 61 crystals, our DFT code and VASP agreed within 0.05 eV on a centre and 1 point on a share nine times in ten, but another choice of orbitals often changes a share by 10 to 60% of itself, and typically moves a centre by 0.1 eV, or by 0.3 for an early metal's d and 0.7 for a metal's p."}, "notes": ["Our DFT code projects the states on free atoms' orbitals, made orthogonal by Löwdin's method, and our own script averages over energy, so counts and shares are approximate.", "A shell's centre is the mean energy of the middle 80% of its filled states, over all its element's atoms, and its marks are the means around their 10% and 90% points. Its count includes its share of the bonds, so a formally empty shell has one too.", "Energies are from the Fermi level, and states are counted down to −12 eV, or −17 for Y 4d, Sb 5s and Sb 5p. A shell may have gaps between its marks, so its centre is a mean and needn't be a level. Weight in a distant band can pull a mark far out, and the centre too.", "Densities of states are of both spins, and are converged to about 5%, except beside narrow peaks and in dips. Those at the Fermi level are averaged over about 0.1 eV, so beside a steep edge they take in its tail.", "The rest of the states lies in shells that aren't named, such as most elements' outer s, or in no orbital, as between the atoms. Most metals' empty p shells aren't projected on, so their neighbours' counts and shares take in part of that weight.", "The d shell of Y is wide enough to take in part of the neighbours' states, so its weight in the filled states and at the Fermi level can be too high.", "These states are calculated without spin–orbit coupling, which would split Ir 5d and Sb 5p."], "values": {"filled_shells": {"Y 4d": {"electrons_per_atom": 2.0, "centre_eV": -2.2, "lower_mark_eV": -4.2, "upper_mark_eV": -0.2}, "Ir 5d": {"electrons_per_atom": 8.1, "centre_eV": -2.62, "lower_mark_eV": -3.5, "upper_mark_eV": -1.7}, "Sb 5s": {"electrons_per_atom": 1.5, "centre_eV": -9.85, "lower_mark_eV": -10.0, "upper_mark_eV": -8.3}, "Sb 5p": {"electrons_per_atom": 3.9, "centre_eV": -3.08, "lower_mark_eV": -4.2, "upper_mark_eV": -1.4}}, "states_at_the_fermi_level_per_eV_per_atom": 0.83, "mean_states_per_eV_per_atom_in_ranges_from_the_fermi_level": {"−1.5 to 0 eV": 0.5, "−0.3 to 0 eV": 0.77, "0 to 0.3 eV": 0.84, "0 to 1.5 eV": 0.9}, "shares_at_the_fermi_level_percent": {"Y 4d": 68, "Ir 5d": 10, "Sb 5p": 3, "the rest": 19}, "states_at_the_fermi_level_per_eV_per_atom_of_its_element": {"Y 4d": 0.91, "Ir 5d": 0.33, "Sb 5s": 0.013, "Sb 5p": 0.17}}, "structure": {"cell": {"a": 7.769, "c": 13.443}, "sites": [["Y", "4c", 0, 0, 0], ["Y", "16l", 0.1573, 0.6573, 0.1345], ["Ir", "8h", 0.3601, 0.8601, 0], ["Sb", "4a", 0, 0, 0.25]], "relaxed_in": "r²SCAN", "starting_structure": "a calculated one, made by putting other elements into a structure from the Materials Project or the Crystallography Open Database and relaxing it with the learned potential PET-OMat"}, "ground_state": {"method": "r²SCAN", "program": "our DFT code", "energy_above_hull_meV_per_atom": 34, "magnetic_order": "none"}, "notes_on_the_results": {"notes": ["Within 1.5 eV of the Fermi level the density of states, per eV and atom and averaged over about 0.1 eV, is highest (1.32) at +1.00 eV. Within 1.5 eV of the Fermi level it is lowest (0.053) at −1.45 eV."]}, "run_times": {"this_property": ["Our DFT code, r²SCAN single point with density of states (16 atoms, 6×6×6 k-mesh, 10×10×10 k-mesh for the density of states): 30 s on 16 vCPUs (AMD EPYC)."]}}